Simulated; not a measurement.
{"formula": "GaBi", "space_group": "Fmmm", "property": "relaxed structure and formation energy", "method": {"name": "r²SCAN+rVV10", "program": "dft"}, "notes": ["The values with spin–orbit coupling rest on a further run, with no atom moved. All the others leave it out.", "The hull is built from a list of measured and predicted phases of these elements, in the same method. Most of those were relaxed by a learned potential and then loosely by DFT, which in a few left the potential's cell as it was.", "Without spin–orbit coupling, which lowers free atoms of Tl, Pb, Bi and Po, the cohesive energy is too high.", "The states at the Fermi level are averaged over about 0.1 eV.", "The formation energy is relative to α-Ga and rhombohedral Bi."], "values": {"formation_energy_eV_per_atom": 0.173, "energy_above_hull_meV_per_atom": 173, "cohesive_energy_eV_per_atom": 2.62, "band_gap_eV": 0.0, "states_at_fermi_level_per_eV_per_atom": 0.42, "unenhanced_sommerfeld_coefficient_mJ_per_K2_per_mol_of_atoms": 0.99, "density_g_per_cm3": 9.0, "volume_Å3_per_atom": 25.71, "magnetic_order": "none", "formation_energy_with_spin_orbit_eV_per_atom": 0.178, "band_gap_with_spin_orbit_eV": 0.0, "states_at_fermi_level_with_spin_orbit_per_eV_per_atom": 0.43, "dimensions_of_bonding": 3, "is_polar": false, "nearest_neighbours_Å": {"Ga–Ga": 2.79, "Bi–Bi": 3.23}, "neighbours": {"Ga": "8 Ga (2 at 2.79, 2 at 2.81 and 4 at 3.31 Å) and 4 Bi (2 at 3.28 and 2 at 3.30 Å) [distorted cuboctahedron]", "Bi": "5 Bi (1 at 3.23 and 4 at 3.31 Å) and 4 Ga (2 at 3.28 and 2 at 3.30 Å)"}, "lowest_mixture_of_other_formulas": [{"formula": "Bi", "share_of_atoms": 0.5}, {"formula": "Ga", "share_of_atoms": 0.5}], "energy_above_that_mixture_meV_per_atom": 173}, "structure": {"cell": {"a": 4.645, "b": 4.709, "c": 18.81}, "sites": [["Ga", "8i", 0, 0, 0.209], ["Bi", "8i", 0, 0, 0.4142]], "relaxed_in": "r²SCAN+rVV10", "before_relaxation": {"source": "a calculated one from the Alexandria database", "space_group": "C2/m", "cell": {"a": 4.635, "b": 4.844, "c": 9.75, "beta": 101.22}, "sites": [["Ga", "4i", 0.2063, 0, 0.4129], ["Bi", "4i", 0.4226, 0, 0.8298]]}}, "notes_on_the_results": {"notes": ["DFT reaches this structure both by itself and after a learned potential has taken the relaxation's first steps. No distortion of lower symmetry was looked for, except any that an order of spins or orbitals brings, so the crystal may be unstable against one.", "The crystal's structure is within 0.1 Å of space group I4/mmm.", "The crystal's relaxation began in space group C2/m with 4 atoms in the primitive cell, and ended within 0.03 Å of the higher symmetry of space group Fmmm.", "Another structure of this formula, one from the Materials Project in space group F-43m, lies 169 meV per atom below the crystal. That structure has a formation energy of 0.004 eV per atom and 31.5 Å³ per atom, and is listed with 2 atoms in its primitive cell. On its own mesh of k-points, that structure's gap is zero in r²SCAN+rVV10.", "No moments survive from a start with parallel spins."], "on_the_method": {"known_error": "On compounds with a large volume per atom in our tests, it missed measured formation enthalpies by 0.06 eV per atom and volumes by 1.7% on average. Its competing phases and elements may have used any of our builds. Put on one zero, their energies agreed within 0.13 meV per atom in nine of ten, but about one magnetic run in fifty ended in another state."}}, "run_times": {"relaxation_and_ground_state": ["The learned potential PET-MAD, first guess at the structure, which DFT may not use (4 atoms): 14 s on 4 vCPUs (AMD EPYC).", "r²SCAN+rVV10 single point, 6 runs (4 atoms): from 6 s (98 k-points, spin-polarised) to 16 s (363 k-points, spin-polarised, light settings) on 4 vCPUs (AMD EPYC), summing to 59 s.", "r²SCAN+rVV10 relaxation, 8 runs (4 atoms): from 6 s (384 k-points, 2 steps) to 41 s (2,400 k-points, 9 steps) on 16 vCPUs (AMD EPYC), summing to 2.4 min.", "r²SCAN+rVV10 relaxation, 3 runs (4 atoms, 147 k-points): from 10 s (4 steps) to 18 s (8 steps) on 4 vCPUs (AMD EPYC), summing to 43 s.", "r²SCAN+rVV10 single point with band energies (4 atoms, 484 k-points, bands at 553 k-points): 9 s on 16 vCPUs (AMD EPYC).", "r²SCAN+rVV10 single point with density of states (4 atoms, 1,445 k-points): 10 s on 16 vCPUs (AMD EPYC).", "r²SCAN+rVV10+SOC single point with density of states (4 atoms, 1,445 k-points): 24 s on 16 vCPUs (AMD EPYC).", "Together these used 57 vCPU-minutes."]}}